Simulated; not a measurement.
{"formula": "La2AgPtO6", "space_group": "C2/m", "property": "effective masses", "method": {"name": "r²SCAN without spin–orbit coupling or phonons, as the bare bands' conductivity masses, averaged over each edge's carriers at 300 K", "program": "The DFT code and BoltzTraP2 26.3.1"}, "notes": ["A carrier's mass is the harmonic mean over directions.", "The distance to the next band is the least at one k-point, among the states within 0.1 eV of the edge.", "The masses are averaged over magnetic domains.", "Spin–orbit coupling on its heavy atoms can change the masses markedly.", "The moments are held in their order, which a real crystal may have lost at 300 K. Another order, even of nearly the same energy, can halve or double a heavy mass.", "The remaining notes are on the crystal's structure and ground state.", "r²SCAN can choose the wrong magnetic order, or give one to a crystal that really has none."], "caution": "Some of these results are doubtful; see the notes after them.", "structure": {"cell": {"a": 10.309, "b": 5.497, "c": 5.643, "beta": 119.99}, "sites": [["Ag", "2a", 0, 0, 0], ["La", "4i", 0.2448, 0, 0.7295], ["Pt", "2d", 0, 0.5, 0.5], ["O", "4i", 0.2874, 0, 0.1777], ["O", "8j", 0.0764, 0.255, 0.3354]], "relaxed_in": "r²SCAN", "starting_structure": "a calculated one from the Alexandria database"}, "values": {"electron_mass_mₑ": 8.8, "electron_masses_by_direction_mₑ": {"at 8° from c": 6.7, "along b": 7.8, "at 8° from the normal to the bc plane": 16}, "electron_density_of_states_mass_mₑ": 11, "effective_density_of_conduction_states_at_300_K_per_cm3": 9.4e+20, "distance_to_the_next_conduction_band_of_its_spin_eV": 1.86, "hole_mass_mₑ": 3.9, "hole_masses_by_direction_mₑ": {"along b": 2.8, "at 16° from [10−1]": 3.5, "at 21° from [101]": 8.3}, "hole_density_of_states_mass_mₑ": 4.0, "effective_density_of_valence_states_at_300_K_per_cm3": 2e+20, "distance_to_the_next_valence_band_of_its_spin_eV": 0.01}, "ground_state": {"method": "r²SCAN", "program": "dft", "energy_above_hull_meV_per_atom": 54, "magnetic_order": "antiferromagnetic"}, "notes_on_the_results": {"notes": ["The gap of these bands, 0.40 eV, is well under HSE06's, 1.37, so their edges may be other states than the real ones, or have other shapes.", "The magnetic cell is twice as large as the crystal's primitive cell. That folds the bands, so the next band can be the same one, brought from another wavevector.", "The remaining notes are on the crystal's structure and ground state.", "Without a U, the gap in r²SCAN of a compound with moments on an open d shell can be several times too narrow."], "on_the_method": {"known_error": "We have no test on magnets or on bands as narrow as its electrons' and holes', whose masses depend strongly on the functional, and whose real carriers often hop as small polarons."}}, "run_times": {"this_property": ["r²SCAN single point with band energies, 6 runs (20 atoms, 160 k-points, spin-polarised): from 25 s (bands at 1 k-point) to 91 s (bands at 320 k-points) on 16 vCPUs (AMD EPYC), summing to 5.8 min.", "BoltzTraP2, band interpolation and Boltzmann transport (20 atoms, 12 bands, 386 irreducible k-points): 13 s on 4 vCPUs (AMD EPYC).", "Together these used 94 vCPU-minutes."]}}